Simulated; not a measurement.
{"formula": "Ti6GaAl5", "space_group": "P2/m", "property": "relaxed structure and formation energy", "method": {"name": "r²SCAN", "program": "dft", "known_error": "On alloys and other crystals with few anions or none in our tests, it missed measured formation enthalpies by 0.05 eV per atom and volumes by 1.5% on average. Its competing phases and elements may have used any of our builds. Put on one zero, their energies agreed within 0.13 meV per atom in nine of ten, but about one magnetic run in fifty ended in another state."}, "notes": ["A learned potential took the relaxation's first steps, and DFT finished it. No distortion of lower symmetry was looked for, except any that an order of spins or orbitals brings, so the crystal may be unstable against one.", "The hull is built from a list of measured and predicted phases of these elements, in the same method. Most of those were relaxed by a learned potential and then loosely by DFT, which in a few left the potential's cell as it was.", "In our tests the cohesive energies of 22 transition metals missed by 0.4 eV per atom on average, and a compound carries its elements' errors in proportion.", "The states at the Fermi level are averaged over about 0.1 eV.", "A label such as Ti1 counts that element's sites, in the structure's order.", "The formation energy is relative to ω-Ti (lower in r²SCAN than its usual form), α-Ga and fcc Al.", "Our list of phases has no other structure of this formula, so none was compared.", "r²SCAN can give a metal moments that are too large, or that the real one lacks, and can choose the wrong order."], "values": {"formation_energy_eV_per_atom": -0.46, "energy_above_hull_meV_per_atom": 3, "cohesive_energy_eV_per_atom": 4.54, "band_gap_eV": 0.0, "states_at_fermi_level_per_eV_per_atom": 0.58, "unenhanced_sommerfeld_coefficient_mJ_per_K2_per_mol_of_atoms": 1.37, "density_g_per_cm3": 4.25, "volume_Å3_per_atom": 16.0, "magnetic_order": "antiferromagnetic", "kind_of_order_is_decided_in_this_method": true, "net_moment_μB_per_formula_unit": 0.0, "dimensions_of_bonding": 3, "is_polar": false, "nearest_neighbours_Å": {"Al–Al": 2.79, "Ti–Ti": 2.79, "Ga–Al": 2.8}, "neighbours": {"Ti1": "4 Ti (2 at 2.79, 1 at 2.81 and 1 at 2.82 Å), 2 Ga at 2.84 Å and 6 Al (2 at 2.84 and 4 at 2.85 Å) [cuboctahedron]", "Ti2": "4 Ti (1 at 2.79, 2 at 2.81 and 1 at 2.82 Å), 7 Al (2 at 2.83 and 5 at 2.84 Å) and 1 Ga at 2.84 Å [cuboctahedron]", "Ga": "4 Al (2 at 2.80 and 2 at 2.82 Å) and 8 Ti at 2.84 Å [cuboctahedron]", "Al1": "2 Al at 2.80 Å, 2 Ga at 2.82 Å and 8 Ti at 2.84 Å [cuboctahedron]", "Al2": "3 Al (1 at 2.79 and 2 at 2.82 Å), 1 Ga at 2.80 Å and 8 Ti (2 at 2.83, 4 at 2.84 and 2 at 2.85 Å) [cuboctahedron]", "Al3": "4 Al (2 at 2.80 and 2 at 2.82 Å) and 8 Ti (2 at 2.83, 4 at 2.84 and 2 at 2.85 Å) [cuboctahedron]"}, "lowest_mixture_of_other_formulas": [{"formula": "TiAl", "space_group": "P4/mmm", "share_of_atoms": 0.611, "formation_energy_eV_per_atom": -0.444, "structure_is_from": "the Materials Project"}, {"formula": "Ti5Ga3", "space_group": "I4/mcm", "share_of_atoms": 0.222, "formation_energy_eV_per_atom": -0.507, "structure_is_from": "the Materials Project"}, {"formula": "TiAl2", "space_group": "I4_1/amd", "share_of_atoms": 0.167, "formation_energy_eV_per_atom": -0.471, "structure_is_from": "the Materials Project"}], "energy_above_that_mixture_meV_per_atom": 3}, "structure": {"cell": {"a": 4.933, "b": 5.631, "c": 6.915, "beta": 91.5}, "sites": [["Ti", "2i", 0, 0.2498, 0], ["Ti", "4o", 0.3315, 0.2496, 0.333], ["Ga", "1d", 0.5, 0, 0], ["Al", "1e", 0.5, 0.5, 0], ["Al", "2m", 0.1688, 0, 0.6651], ["Al", "2n", 0.1691, 0.5, 0.6654]], "relaxed_in": "r²SCAN", "before_relaxation": {"source": "a guess, made by putting other elements into another crystal's structure, and relaxing or resizing it with learned potentials", "space_group": "P2/m", "cell": {"a": 4.937, "b": 5.606, "c": 6.926, "beta": 91.29}, "sites": [["Ti", "2i", 0, 0.2495, 0], ["Ti", "4o", 0.334, 0.2496, 0.3322], ["Ga", "1d", 0.5, 0, 0], ["Al", "1e", 0.5, 0.5, 0], ["Al", "2m", 0.1654, 0, 0.6653], ["Al", "2n", 0.1659, 0.5, 0.666]]}}, "notes_on_the_results": {"notes": ["The relaxed crystal is itself among the listed phases, one built by analogy with a form of Ti₆VAl₅."]}, "run_times": {"relaxation_and_ground_state": ["The learned potential PET-MAD, first guess at the structure, which DFT may not use (12 atoms): 15 s on 4 vCPUs (AMD EPYC).", "r²SCAN single point, 3 runs (12 atoms): from 9 s (168 k-points, light settings) to 19 s (48 k-points, spin-polarised) on 4 vCPUs (AMD EPYC), summing to 39 s.", "r²SCAN single point, 29 runs: from 10 s (12 atoms, 420 k-points) to 77 s (24 atoms, 100 k-points, spin-polarised, light settings) on 16 vCPUs (AMD EPYC), summing to 11 min.", "r²SCAN relaxation, 7 runs: from 12 s (12 atoms, 200 k-points, 4 steps) to 2.3 min (24 atoms, 240 k-points, spin-polarised, 4 steps) on 16 vCPUs (AMD EPYC), summing to 6.7 min.", "r²SCAN single point, 2 runs (24 atoms, spin-polarised, light settings): 6.4 min (90 k-points) and 7.3 min (100 k-points) on 16 vCPUs (AMD EPYC).", "r²SCAN single point with band energies (24 atoms, 240 k-points, bands at 182 k-points, spin-polarised): 83 s on 16 vCPUs (AMD EPYC).", "Together these used 8.7 vCPU-hours."]}}